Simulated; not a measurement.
{"formula": "PaZrMoO6", "space_group": "P-31c", "property": "band gap", "method": {"name": "HSE06, without phonons or spin–orbit coupling", "program": "our DFT code", "known_error": "In our one test on a magnet of a 4d or 5d metal HSE06's gap was about 2 eV wider than the measured one, and in 44 magnetic insulators of 3d metals it missed by 0.7 eV on average."}, "notes": ["Spin–orbit coupling, which is left out, may narrow this gap, as it does those of UO₃'s forms by 0.4 to 1.0 eV (Wei et al., 2025).", "Without it, HSE06's gaps for four of those are 0.3 to 1.3 eV wider than the measured ones.", "HSE06's band edges were sought on its k-mesh, at points where the ground state's bands lie at or near their edges, and where its own levels pointed to a narrower gap. So a place that symmetry doesn't fix is usually taken from those bands, and is only rough.", "Excitations within a partly filled d shell can absorb light far below this gap.", "An atomic sphere holds only a third to three quarters of a 4d or 5d ion's spin.", "Coordinates of k are in the reciprocal axes of the conventional cell.", "The remaining notes are on the crystal's structure and ground state.", "Few compounds of Pa have been made, so a missing competing phase is likelier than usual.", "In r²SCAN+U, our DFT code puts Mo₂O₃, of which our lists have no measured sample, 0.2 eV per Mo below a mixture of Mo and MoO₂, with the metal at its fitted energy. VASP, whose U acts on other orbitals, puts it 0.1 eV above. So the energy of a reaction in which trivalent Mo changes its valence is unsure by a few tenths of an eV per Mo, which can bear on the energy above the hull.", "The gap in r²SCAN+U may be too narrow, but a U on Mo or W can also open a gap in a crystal that is really a metal.", "r²SCAN+U can choose the wrong magnetic order, or give one to a crystal that really has none."], "caution": "Some of these results are doubtful; see the notes after them.", "structure": {"cell": {"a": 5.62, "c": 8.694}, "sites": [["Pa", "2c", "1/3", "2/3", 0.25], ["Zr", "2d", "2/3", "1/3", 0.25], ["Mo", "2b", 0, 0, 0], ["O", "12i", 0.0107, 0.3401, 0.629]], "relaxed_in": "r²SCAN+U (U = 2.7 eV on Mo)", "starting_structure": "a calculated one from the Alexandria database"}, "values": {"band_gap_eV": 2.98, "gap_type": "indirect", "valence_top_at": "near k = (0.66, −0.31, 0.42)", "conduction_bottom_at": "L", "least_direct_gap_eV": 3.04, "least_direct_gap_at": "L", "band_gap_with_spin_orbit_eV": null, "sizes_of_the_largest_moments_within_atomic_spheres_μB": {"Mo": 1.84}}, "ground_state": {"method": "r²SCAN+U", "program": "our DFT code", "energy_above_hull_meV_per_atom": 173, "band_gap_eV": 2.57, "band_gap_with_spin_orbit_eV": 2.52, "magnetic_order": "antiferromagnetic"}, "notes_on_the_results": {"notes": ["HSE06 can hold up moments and open a false gap in a compound of a 4d or 5d metal that is really a metal, as many ruthenates and molybdates are.", "HSE06 with spin–orbit coupling isn't set up here for magnets. The change that the coupling makes in r²SCAN+U would leave a gap of 2.93 eV, but what it does to this partly filled shell there needn't hold in HSE06."]}, "run_times": {"this_property": ["Our DFT code, HSE06 single point with band energies (18 atoms, 48 k-points, bands at 5 k-points, spin-polarised): 4.4 min on 16 vCPUs (Intel Xeon).", "Our DFT code, PBEsol+U single point (18 atoms, 12 k-points, spin-polarised): 10 s on 4 vCPUs (Intel Xeon).", "Our DFT code, HSE06 single point (18 atoms, 48 k-points, spin-polarised): 2.2 min on 16 vCPUs (Intel Xeon).", "Together these used 1.8 vCPU-hours."]}}